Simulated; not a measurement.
{"formula": "Si", "space_group": "Fd-3m", "property": "point defect", "of": {"defect": "Mg on Si's site"}, "method": {"name": "r²SCAN supercell at one k-point, searched from several starting structures in PBEsol, corrected for its size, and set against HSE06's band edges, with the energies of the states that are stable or nearly so from a larger supercell of 128 atoms", "program": "VASP 6.6.1, with our DFT code for the band edges and the permittivity, and pydefect 0.10.1 for the correction", "known_error": "This sort of defect wasn't checked systematically, but donors' levels deeper than 0.1 eV were 0.4 eV from measured ones on average, and anion vacancies' 0.6 eV; formation energies were 0.5 eV off for Schottky and Frenkel pairs, nearly all in halides, and a like calculation of neutral oxygen vacancies was 0.8 eV off; those tests had no larger supercell."}, "caution": "Some of these results are doubtful; see the notes after them.", "values": {"host_band_gap_eV": 1.15, "stable_charges": [0, -1, -2], "further_charges_may_be_stable": true, "transition_levels": [{"charges": "0/-1", "above_valence_band_eV": 0.67, "below_conduction_band_eV": 0.48}, {"charges": "-1/-2", "above_valence_band_eV": 1.09, "below_conduction_band_eV": 0.06}], "formation_energy_with_fermi_level_at_valence_band_top_eV": {"0": 2.94, "-1": 3.6, "-2": 4.69}, "formation_energy_with_fermi_level_in_mid_gap_eV": 2.94, "growth_for_these_energies": {"favours_the_defect": "most", "chemical_potentials_from_elements_at_0_K_eV": {"Mg": -0.3, "Si": 0.0}, "in_equilibrium_with": ["solid Mg₂Si from the Materials Project"]}, "unpaired_electrons": {"0": 2, "-1": 1, "-2": 0}, "capture_of_a_carrier": {"charge_before": -1, "captures": "hole", "zero_phonon_line_eV": 0.67, "relaxation_energy_eV": 0.11, "mean_phonon_energy_meV": 41, "huang_rhys_factor": 2.6, "classical_barrier_to_nonradiative_capture_eV": 0.73, "emission_peak_if_radiative_eV": 0.56, "emission_width_at_300_K_eV": 0.19}}, "structure": {"origin_choice": 2, "cell": {"a": 5.444}, "sites": [["Si", "8a", 0.125, 0.125, 0.125]], "relaxed_in": "r²SCAN", "starting_structure": "a measured one from the Crystallography Open Database"}, "ground_state": {"method": "r²SCAN", "program": "our DFT code", "energy_above_hull_meV_per_atom": 0, "magnetic_order": "none"}, "notes_on_the_results": {"notes": ["Charges from +2 to −2 were calculated, in a supercell of 54 atoms whose images lie 11.5 Å apart. There, at one mean-value k-point, away from Γ, VASP relaxed 16 defect structures with PBEsol, and then, with r²SCAN, the best at each charge that the defect held. A relaxation stops, often at its first step in the second functional, once it is predicted to gain under 4 meV more in the first or 8 meV in the second, and that gain is counted. One that runs out of steps may have up to 50 meV left. The size correction (after Kumagai and Oba) uses a static permittivity of 11.7.", "Aligned by the mean electrostatic potential, HSE06's valence-band top lies 0.27 eV below r²SCAN's, and its conduction-band bottom 0.09 eV above r²SCAN's, whose gap is 0.79 eV with the supercell's settings. Unless it is said below, a deep level stays put while those edges move, so its depth changes by that edge's shift.", "With r²SCAN, VASP also relaxed the states that are stable or nearly so in a larger supercell, of 128 atoms whose images lie 15.4 Å apart, and corrected them likewise. That changed their energies by +0.04 eV at 0, 0.00 eV at −1 and −0.15 eV at −2. The results include those changes, while the structures, the relaxation that follows a capture and any other state's energy are the first cell's. Counting from the valence-band top, the first cell alone gave (0/−1) at 0.70 eV. A still larger cell might move (−1/−2) by up to as much again, either way.", "No positive state was found to be stable in the gap (though the crossing (+2/0) lies only 0.37 eV inside the valence band).", "At a charge of −2, it has 4 Si at 2.46 Å, where Si had 4 Si at 2.36 Å. At a charge of −1, with one unpaired electron and 49% of the atoms' spin on two Si, it has 4 Si at 2.47 to 2.52 Å, where Si had 4 Si at 2.36 Å. At a charge of 0, with two unpaired electrons and 55% of the atoms' spin on three Si and one Mg, it has 4 Si at 2.51 to 2.57 Å, where Si had 4 Si at 2.36 Å.", "At a charge of −1 the defect can capture a hole from the valence-band top, which frees 0.67 eV. The atoms then move, by 0.9 amu^½ Å in mass-weighted distance, and give 0.11 eV to phonons, so the emission peaks at 0.56 eV. By the forces that set off that motion, the phonons' mean energy is 41 meV, and so the Huang–Rhys factor is 2.6. That makes the band 0.16 eV wide at half its height in the cold, and 0.19 eV at 300 K. The two states' parabolas cross 0.73 eV up, which is the classical barrier to capture without light. Any error in HSE06's gap passes into these energies. Stiff modes rule the phonons' mean energy, so the Huang–Rhys factor is a lower bound. In our tests in GaN, this method's emission peaks were 0.15 to 0.9 eV too low.", "That near the conduction-band bottom, and at so high a charge, (−1/−2) may not lie in the gap at all, given the error of the correction for the cell's size.", "These further numbers aren't settled. A state at a charge of +1 isn't counted, since a carrier is too loosely held for this method to be trusted on its energy. If it is counted, then by r²SCAN's own states, at +2, +1, 0, −1 and −2, (+1/0) lies 0.14 eV above the valence-band top. A carrier in a wide orbital is counted from its band edge there, and moves with it from r²SCAN to HSE06. The energy of so spread a hole depends on the cell. At its one k-point, the perfect crystal's highest filled level lies 0.16 eV below the valence-band top.", "These numbers aren't settled, and are only for information. With the Fermi level at the valence-band top, the formation energy came out at 3.68 eV at a charge of +2.", "The level (−1/−2) lies inside r²SCAN's own conduction band, and would leave the gap if it moved with that edge to HSE06's. Each charge's spin was chosen at a k-point that splits degenerate levels, and in PBEsol unless another came close there, so a higher one may be the true one. Only the nearest neighbours are listed, so longer bonds may be left out.", "The functionals r²SCAN and DD-RSH-CAM agree that this defect can turn negative (an acceptor level), but not on whether it can also turn positive (a donor level): in r²SCAN it is stable at a charge of 0, −1 and −2; in DD-RSH-CAM at +1, 0, −1 and −2. A level counts here however deep it is, and needn't dope the crystal. In r²SCAN a state at a disputed charge isn't counted, so that difference may not be real. Further charges may be stable in r²SCAN. The defect has no settled list of charges in HSE06. Of the levels that can be compared, (−1/−2) differs most: r²SCAN, HSE06 and DD-RSH-CAM put it 95%, 92% and 98% of the way up their gaps, and differ by 6% of the gap. Levels that aren't settled in HSE06 are left out of this comparison, and the functionals may differ more on those. These results aren't independent: each hybrid starts from r²SCAN's structures and spins and tries no other charge, and r²SCAN takes HSE06's band edges.", "Across a series of dopants on Si's site in this crystal, r²SCAN, HSE06 and DD-RSH-CAM agree on the trend of the levels that all three give as values. Among 11 dopants, 61 pairs of those levels have the same charges and lie at least 5% of the gap apart in some functional, and all three put 61 of these pairs in the same order. That leaves out any level that one of them doesn't settle, on which they may agree less. On whether a dopant can turn positive, negative, both or neither anywhere in the gap, they agree for 14 of the 19 whose stable charges all three give.", "The remaining notes are on the crystal's structure and ground state.", "At its size, the gap in r²SCAN is typically 20 to 40% too narrow, by our tests, and can be under half the real one."]}, "run_times": {"this_property": ["Our DFT code, r²SCAN single point (2 atoms, 6×6×6 k-mesh): 5 s on 4 vCPUs (Intel Xeon).", "Our DFT code, HSE06 single point with band energies (2 atoms, 7×7×7 k-mesh, bands at 3 k-points): 4 s on 16 vCPUs (Intel Xeon).", "Our DFT code, r²SCAN single point with band energies (2 atoms, 432 k-points, bands at 4 k-points): 5 s on 4 vCPUs (Intel Xeon).", "Our DFT code, r²SCAN DFPT Γ-point phonons, permittivity and Born charges with their ground state (2 atoms, 7×7×7 k-mesh, 12×12×12 k-mesh for the density and further k-points of its own for the field's response): 14 s on 4 vCPUs (Intel Xeon).", "pydefect, finite-size charge corrections, 19 runs: 2 to 3 s each on 4 vCPUs (Intel Xeon), summing to 40 s.", "Its runs, timed or not, include those on the perfect crystal, and any on an element, but not those behind its hull of competing phases."]}}